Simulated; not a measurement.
{"formula": "Co3InN", "space_group": "Pm-3m", "property": "plasma frequency and Fermi velocity", "method": {"name": "r²SCAN", "program": "The DFT code and BoltzTraP2 26.3.1", "known_error": "In our tests on 28 metals, its plasma frequencies missed the measured ones by 13% in the median and were mostly too high, most of all in the magnets Fe and FeSn, at 1.7 and 2.6 times the measured."}, "notes": ["BoltzTraP2 interpolated the bands from 140 irreducible k-points. The sums over the Fermi surface are at 300 K, without spin–orbit coupling. The plasma frequency is Drude's, unscreened. All electrons are taken to have one mean free path λ, which isn't calculated. Correlations that make electrons heavier are left out.", "These are the figures of the magnetic order that is given, and can change much with that order.", "The remaining notes are on the crystal's structure and ground state.", "r²SCAN can give a metal moments that are too large, or that the real one lacks, and can choose the wrong order.", "r²SCAN puts the magnetic metals Cr, Fe and Co too low in energy beside many of their compounds, so this crystal's energy above the hull may be too high."], "values": {"plasma_frequency_eV": 2.83, "rms_fermi_velocity_1e5_m_per_s": 3.34, "resistivity_times_mean_free_path_1e-16_ohm_m2": 22.4, "spin_polarisation_of_current_percent": 23}, "structure": {"cell": {"a": 3.821}, "sites": [["Co", "3c", 0, 0.5, 0.5], ["In", "1a", 0, 0, 0], ["N", "1b", 0.5, 0.5, 0.5]], "relaxed_in": "r²SCAN", "starting_structure": "a calculated one from the Materials Project"}, "ground_state": {"method": "r²SCAN", "program": "dft", "energy_above_hull_meV_per_atom": 41, "magnetic_order": "ferromagnetic"}, "notes_on_the_results": {"notes": ["The mean plasma frequency is 2.23 eV for the majority spin and 1.76 eV for the minority spin, which add in squares. In these sums the two spins have 0.08 and 0.23 states per eV and atom, with root-mean-square velocities of 5.19 and 2.39 × 10⁵ m/s. With one relaxation time, the current's spin polarisation is 23%, in favour of the majority spin."]}, "run_times": {"this_property": ["r²SCAN single point with band energies, 3 runs (5 atoms, 1,458 k-points, spin-polarised): from 12 s (bands at 60 k-points) to 19 s (bands at 320 k-points) on 4 vCPUs (AMD EPYC), summing to 46 s.", "BoltzTraP2, band interpolation and Boltzmann transport, 2 runs (5 atoms): 7 s (6 bands, 60 irreducible k-points) and 10 s (8 bands, 140 irreducible k-points) on 4 vCPUs (Intel Xeon).", "Together these used 4.2 vCPU-minutes."]}}